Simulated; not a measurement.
{"formula": "C12H10Cl2N2S2", "space_group": "Cc", "property": "spin–orbit splittings at the band edges", "method": {"name": "r²SCAN with spin–orbit coupling", "program": "dft", "known_error": "In our tests on 11 semiconductors with no atom heavier than tellurium, r²SCAN's split-off energies were typically 5% under the measured ones (in Carrier and Wei, arXiv:cond-mat/0403409), while its gaps are usually too narrow, and its spin splittings have had only one test against measurement (Sakano et al., arXiv:1205.3005)."}, "notes": ["The bands, and so the gap, were made self-consistent with spin–orbit coupling, with no atom moved.", "Coordinates of k are in the reciprocal axes of the conventional cell.", "The remaining notes are on the crystal's structure and ground state.", "In a crystal of molecules, the gap in r²SCAN+rVV10 was typically 35 to 45% narrower than by G₀W₀ in our tests."], "structure": {"cell": {"a": 6.635, "b": 14.698, "c": 13.085, "beta": 96.59}, "sites": [["C", "4a", 0, -0.0073, 0], ["C", "4a", 0.028, 0.3615, 0.299], ["C", "4a", 0.0746, 0.4538, 0.2871], ["C", "4a", 0.1029, 0.1503, 0.0112], ["C", "4a", 0.1636, 0.2951, 0.276], ["C", "4a", 0.2018, 0.0325, 0.534], ["C", "4a", 0.2569, 0.4768, 0.2483], ["C", "4a", 0.306, 0.1267, 0.0424], ["C", "4a", 0.3504, 0.317, 0.242], ["C", "4a", 0.3492, 0.0335, 0.0537], ["C", "4a", 0.3914, 0.4095, 0.2282], ["C", "4a", 0.4534, 0.4141, 0.49], ["H", "4a", 0.2408, 0.1039, 0.543], ["H", "4a", 0.2115, 0.4473, 0.9499], ["H", "4a", 0.2934, 0.4521, 0.737], ["H", "4a", 0.3139, -0.0017, 0.8374], ["H", "4a", 0.2992, 0.3927, 0.4661], ["H", "4a", 0.3834, 0.3627, 0.9903], ["H", "4a", 0.3856, 0.158, 0.8257], ["H", "4a", 0.4573, 0.0834, 0.2879], ["H", "4a", 0.5043, 0.0132, 0.0786], ["H", "4a", 0.5339, 0.4278, 0.2005], ["N", "4a", 0.3539, 0.4295, 0.9779], ["N", "4a", 0.4513, 0.0202, 0.3187], ["S", "4a", 0.0352, 0.2644, 0.7215], ["S", "4a", 0.5015, 0.207, 0.0635], ["Cl", "4a", 0.0307, 0.2637, 0.998], ["Cl", "4a", 0.0937, 0.1828, 0.2921]], "relaxed_in": "r²SCAN+rVV10", "starting_structure": "a measured one from the Crystallography Open Database"}, "values": {"r²SCAN_gap_without_the_coupling_eV": 2.69, "r²SCAN_gap_with_the_coupling_eV": 2.69, "valence_top_at": "zone-boundary point k = (0, 1, 0)", "conduction_bottom_at": "near k = (0.33, 1, −0.5)", "valence_spin_splitting_meV": 0, "valence_spin_splitting_coefficient_α_eV_Å": "under 0.05", "conduction_spin_splitting_meV": 1}, "ground_state": {"method": "r²SCAN+rVV10", "program": "dft", "energy_above_hull_meV_per_atom": 269, "magnetic_order": "none"}, "notes_on_the_results": {"notes": ["Without the coupling, neither edge is a threefold level that lies clear of the other bands, so no split-off energy is given.", "Spins at the valence edge: the band's two branches lie within 1 meV of each other. Near the zone-boundary point k = (0, 1, 0) they have no splitting that is linear in k, or one with a coefficient under 0.05 eV Å.", "Spins at the conduction edge: the band's two branches lie within 1 meV of each other. The edge is a valley away from the k-points at which time reversal makes them meet, so it has no linear coefficient.", "The remaining notes are on the crystal's structure and ground state.", "Its volume ends 5% smaller than in the measured structure from which it began. The calculation leaves out thermal and zero-point expansion."]}, "run_times": {"this_property": ["r²SCAN single point, 2 runs (56 atoms): 6 s (16 k-points) and 39 s (75 k-points) on 16 vCPUs.", "r²SCAN single point with band energies, 2 runs (56 atoms, 16 k-points): 41 s (bands at 40 k-points) and 43 s (bands at 61 k-points) on 16 vCPUs (Intel Xeon).", "r²SCAN+SOC single point with band energies (56 atoms, 16 k-points, with a search for the band edges over many further k-points): 2.3 min on 16 vCPUs (Intel Xeon).", "Together these used 72 vCPU-minutes."]}}